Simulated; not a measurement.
{"series": "Core levels of the products of the adsorption of AcOH on wurtzite ZnO(10-10)", "what_changes": "how the surface is ended", "about": "These values are gathered from the members' own records, and the series may have further members that aren't given here. A pair of members is compared in the methods that have both. The methods disagree on it if two put it in opposite orders, each by more than any stated margin, and it's otherwise too close to tell if one is within that margin. Signs are counted likewise. A percentage is null where the mean size is within the margin. Agreement between methods doesn't show that they're right.", "quantities": [{"quantity": "O 1s binding energy from the clean face's vacuum level, in eV", "methods_and_checks": ["Plane-wave PAW DFT in VASP 6.6.1, as the difference of total energies with and without a core hole, corrected on a surface for the hole's periodic images. Each functional takes the same structure, which r²SCAN+rVV10 in our DFT code relaxed, mostly from a learned potential's proposal. Each element's binding energies are tied to one measured line, so the functionals' agreement on their size shows little, and it's their changes between members that test them. The runs have a frozen core, and on our test molecules r²SCAN's 2p shifts of Al, Si, P and S were on average 6 to 7% larger than all-electron PySCF's, by up to 0.6 eV, and some metals' were off by as large a share or more. A small shift whose initial- and final-state parts nearly cancel can be off by a larger one. A member with unlike atoms of an element gives the sort that its note names. Unless the quantity names an element, that atom can be of another element from one member to the next, as the one that binds comes first. Outside metals each face has its own zero, its vacuum level, so a change of binding energy between faces includes that of their potentials, and spectra wouldn't show it as it stands. Members can differ in their site and coverage, and their own records have the known errors."], "members": [{"member": "bare wurtzite ZnO(10-10)", "note": "1s of O in C2H3O2, bonded to C, and to Zn of the surface", "r²SCAN": 537.0, "HSE06": 536.96, "PBEsol": 537.05}, {"member": "hydroxylated wurtzite ZnO(10-10), with 3.0 terminal OH, 3.0 bridging OH and 3.0 H₂O per nm²", "note": "1s of O in C2H3O2, bonded to C, and to Zn of the surface", "r²SCAN": 536.31, "HSE06": 536.31, "PBEsol": 536.32}], "agreement": {"margin": 0.1, "all methods": {"on_each_member's_sign": {"agree": 2, "disagree": 0}, "on_each_pair's_order": {"agree": 1, "disagree": 0}}, "HSE06 against r²SCAN": {"on_each_member's_sign": {"agree": 2, "disagree": 0}, "on_each_pair's_order": {"agree": 1, "disagree": 0}, "mean_difference": -0.02, "mean_absolute_difference_as_percent_of_the_mean_size": 0.0, "mean_absolute_difference_in_changes_between_members_as_percent_of_their_mean_size": 5.8}, "PBEsol against r²SCAN": {"on_each_member's_sign": {"agree": 2, "disagree": 0}, "on_each_pair's_order": {"agree": 1, "disagree": 0}, "mean_difference": 0.03, "mean_absolute_difference_as_percent_of_the_mean_size": 0.0, "mean_absolute_difference_in_changes_between_members_as_percent_of_their_mean_size": 5.8}}}, {"quantity": "shift from free AcOH's O bonded to C, in eV", "methods_and_checks": ["Plane-wave PAW DFT in VASP 6.6.1, as the difference of total energies with and without a core hole, corrected on a surface for the hole's periodic images. Each functional takes the same structure, which r²SCAN+rVV10 in our DFT code relaxed, mostly from a learned potential's proposal. Each element's binding energies are tied to one measured line, so the functionals' agreement on their size shows little, and it's their changes between members that test them. The runs have a frozen core, and on our test molecules r²SCAN's 2p shifts of Al, Si, P and S were on average 6 to 7% larger than all-electron PySCF's, by up to 0.6 eV, and some metals' were off by as large a share or more. A small shift whose initial- and final-state parts nearly cancel can be off by a larger one. A member with unlike atoms of an element gives the sort that its note names. Unless the quantity names an element, that atom can be of another element from one member to the next, as the one that binds comes first. Outside metals each face has its own zero, its vacuum level, so a change of binding energy between faces includes that of their potentials, and spectra wouldn't show it as it stands. Members can differ in their site and coverage, and their own records have the known errors."], "members": [{"member": "bare wurtzite ZnO(10-10)", "note": "1s of O in C2H3O2, bonded to C, and to Zn of the surface; counted from free AcOH's O bonded to C", "r²SCAN": -1.19, "HSE06": -1.24, "PBEsol": -1.21}, {"member": "hydroxylated wurtzite ZnO(10-10), with 3.0 terminal OH, 3.0 bridging OH and 3.0 H₂O per nm²", "note": "1s of O in C2H3O2, bonded to C, and to Zn of the surface; counted from free AcOH's O bonded to C", "r²SCAN": -1.87, "HSE06": -1.89, "PBEsol": -1.94}], "agreement": {"margin": 0.1, "all methods": {"on_each_member's_sign": {"agree": 2, "disagree": 0}, "on_each_pair's_order": {"agree": 1, "disagree": 0}}, "HSE06 against r²SCAN": {"on_each_member's_sign": {"agree": 2, "disagree": 0}, "on_each_pair's_order": {"agree": 1, "disagree": 0}, "mean_difference": -0.035, "mean_absolute_difference_as_percent_of_the_mean_size": 2.3, "mean_absolute_difference_in_changes_between_members_as_percent_of_their_mean_size": 4.4}, "PBEsol against r²SCAN": {"on_each_member's_sign": {"agree": 2, "disagree": 0}, "on_each_pair's_order": {"agree": 1, "disagree": 0}, "mean_difference": -0.045, "mean_absolute_difference_as_percent_of_the_mean_size": 2.9, "mean_absolute_difference_in_changes_between_members_as_percent_of_their_mean_size": 7.4}}}, {"quantity": "C 1s binding energy from the clean face's vacuum level, in eV", "methods_and_checks": ["Plane-wave PAW DFT in VASP 6.6.1, as the difference of total energies with and without a core hole, corrected on a surface for the hole's periodic images. Each functional takes the same structure, which r²SCAN+rVV10 in our DFT code relaxed, mostly from a learned potential's proposal. Each element's binding energies are tied to one measured line, so the functionals' agreement on their size shows little, and it's their changes between members that test them. The runs have a frozen core, and on our test molecules r²SCAN's 2p shifts of Al, Si, P and S were on average 6 to 7% larger than all-electron PySCF's, by up to 0.6 eV, and some metals' were off by as large a share or more. A small shift whose initial- and final-state parts nearly cancel can be off by a larger one. A member with unlike atoms of an element gives the sort that its note names. Unless the quantity names an element, that atom can be of another element from one member to the next, as the one that binds comes first. Outside metals each face has its own zero, its vacuum level, so a change of binding energy between faces includes that of their potentials, and spectra wouldn't show it as it stands. Members can differ in their site and coverage, and their own records have the known errors."], "members": [{"member": "bare wurtzite ZnO(10-10)", "note": "1s of C in C2H3O2, bonded to 2 O and C; its own record has a doubt. Its energy was slow to settle, probably as electrons drifted into a level that the hole pulls down, so every functional's value may include some or all of that transfer.", "r²SCAN": 293.57, "HSE06": 293.94, "PBEsol": 293.45}, {"member": "hydroxylated wurtzite ZnO(10-10), with 3.0 terminal OH, 3.0 bridging OH and 3.0 H₂O per nm²", "note": "1s of C in C2H3O2, bonded to 2 O and C; its own record has a doubt. Its energy was slow to settle, probably as electrons drifted into a level that the hole pulls down, so every functional's value may include some or all of that transfer.", "r²SCAN": 293.22, "HSE06": 293.58, "PBEsol": 293.02}], "agreement": {"margin": 0.1, "all methods": {"on_each_member's_sign": {"agree": 2, "disagree": 0}, "on_each_pair's_order": {"agree": 1, "disagree": 0}}, "HSE06 against r²SCAN": {"on_each_member's_sign": {"agree": 2, "disagree": 0}, "on_each_pair's_order": {"agree": 1, "disagree": 0}, "mean_difference": 0.365, "mean_absolute_difference_as_percent_of_the_mean_size": 0.1, "mean_absolute_difference_in_changes_between_members_as_percent_of_their_mean_size": 2.9}, "PBEsol against r²SCAN": {"on_each_member's_sign": {"agree": 2, "disagree": 0}, "on_each_pair's_order": {"agree": 1, "disagree": 0}, "mean_difference": -0.16, "mean_absolute_difference_as_percent_of_the_mean_size": 0.1, "mean_absolute_difference_in_changes_between_members_as_percent_of_their_mean_size": 22.9}}}, {"quantity": "shift from free AcOH's C bonded to 2 O and C, in eV", "methods_and_checks": ["Plane-wave PAW DFT in VASP 6.6.1, as the difference of total energies with and without a core hole, corrected on a surface for the hole's periodic images. Each functional takes the same structure, which r²SCAN+rVV10 in our DFT code relaxed, mostly from a learned potential's proposal. Each element's binding energies are tied to one measured line, so the functionals' agreement on their size shows little, and it's their changes between members that test them. The runs have a frozen core, and on our test molecules r²SCAN's 2p shifts of Al, Si, P and S were on average 6 to 7% larger than all-electron PySCF's, by up to 0.6 eV, and some metals' were off by as large a share or more. A small shift whose initial- and final-state parts nearly cancel can be off by a larger one. A member with unlike atoms of an element gives the sort that its note names. Unless the quantity names an element, that atom can be of another element from one member to the next, as the one that binds comes first. Outside metals each face has its own zero, its vacuum level, so a change of binding energy between faces includes that of their potentials, and spectra wouldn't show it as it stands. Members can differ in their site and coverage, and their own records have the known errors."], "members": [{"member": "bare wurtzite ZnO(10-10)", "note": "1s of C in C2H3O2, bonded to 2 O and C; counted from free AcOH's C bonded to 2 O and C; its own record has a doubt. Its energy was slow to settle, probably as electrons drifted into a level that the hole pulls down, so every functional's value may include some or all of that transfer.", "r²SCAN": -1.68, "HSE06": -1.54, "PBEsol": -1.71}, {"member": "hydroxylated wurtzite ZnO(10-10), with 3.0 terminal OH, 3.0 bridging OH and 3.0 H₂O per nm²", "note": "1s of C in C2H3O2, bonded to 2 O and C; counted from free AcOH's C bonded to 2 O and C; its own record has a doubt. Its energy was slow to settle, probably as electrons drifted into a level that the hole pulls down, so every functional's value may include some or all of that transfer.", "r²SCAN": -2.04, "HSE06": -1.9, "PBEsol": -2.14}], "agreement": {"margin": 0.1, "all methods": {"on_each_member's_sign": {"agree": 2, "disagree": 0}, "on_each_pair's_order": {"agree": 1, "disagree": 0}}, "HSE06 against r²SCAN": {"on_each_member's_sign": {"agree": 2, "disagree": 0}, "on_each_pair's_order": {"agree": 1, "disagree": 0}, "mean_difference": 0.14, "mean_absolute_difference_as_percent_of_the_mean_size": 7.5, "mean_absolute_difference_in_changes_between_members_as_percent_of_their_mean_size": 0.0}, "PBEsol against r²SCAN": {"on_each_member's_sign": {"agree": 2, "disagree": 0}, "on_each_pair's_order": {"agree": 1, "disagree": 0}, "mean_difference": -0.065, "mean_absolute_difference_as_percent_of_the_mean_size": 3.5, "mean_absolute_difference_in_changes_between_members_as_percent_of_their_mean_size": 19.4}}}, {"quantity": "shift from free AcOH's C bonded to 3 H and C, in eV", "methods_and_checks": ["Plane-wave PAW DFT in VASP 6.6.1, as the difference of total energies with and without a core hole, corrected on a surface for the hole's periodic images. Each functional takes the same structure, which r²SCAN+rVV10 in our DFT code relaxed, mostly from a learned potential's proposal. Each element's binding energies are tied to one measured line, so the functionals' agreement on their size shows little, and it's their changes between members that test them. The runs have a frozen core, and on our test molecules r²SCAN's 2p shifts of Al, Si, P and S were on average 6 to 7% larger than all-electron PySCF's, by up to 0.6 eV, and some metals' were off by as large a share or more. A small shift whose initial- and final-state parts nearly cancel can be off by a larger one. A member with unlike atoms of an element gives the sort that its note names. Unless the quantity names an element, that atom can be of another element from one member to the next, as the one that binds comes first. Outside metals each face has its own zero, its vacuum level, so a change of binding energy between faces includes that of their potentials, and spectra wouldn't show it as it stands. Members can differ in their site and coverage, and their own records have the known errors."], "members": [{"member": "bare wurtzite ZnO(10-10)", "note": "1s of C in C2H3O2, bonded to 3 H and C; counted from free AcOH's C bonded to 3 H and C", "r²SCAN": -1.19, "HSE06": -1.16, "PBEsol": -1.21}, {"member": "hydroxylated wurtzite ZnO(10-10), with 3.0 terminal OH, 3.0 bridging OH and 3.0 H₂O per nm²", "note": "1s of C in C2H3O2, bonded to 3 H and C; counted from free AcOH's C bonded to 3 H and C", "r²SCAN": -1.41, "HSE06": -1.35, "PBEsol": -1.49}], "agreement": {"margin": 0.1, "all methods": {"on_each_member's_sign": {"agree": 2, "disagree": 0}, "on_each_pair's_order": {"agree": 1, "disagree": 0}}, "HSE06 against r²SCAN": {"on_each_member's_sign": {"agree": 2, "disagree": 0}, "on_each_pair's_order": {"agree": 1, "disagree": 0}, "mean_difference": 0.045, "mean_absolute_difference_as_percent_of_the_mean_size": 3.5, "mean_absolute_difference_in_changes_between_members_as_percent_of_their_mean_size": 13.6}, "PBEsol against r²SCAN": {"on_each_member's_sign": {"agree": 2, "disagree": 0}, "on_each_pair's_order": {"agree": 1, "disagree": 0}, "mean_difference": -0.05, "mean_absolute_difference_as_percent_of_the_mean_size": 3.8, "mean_absolute_difference_in_changes_between_members_as_percent_of_their_mean_size": 27.3}}}, {"quantity": "shift from the substrate's own line, of a surface atom that the species has changed, in eV", "methods_and_checks": ["Plane-wave PAW DFT in VASP 6.6.1, as the difference of total energies with and without a core hole, corrected on a surface for the hole's periodic images. Each functional takes the same structure, which r²SCAN+rVV10 in our DFT code relaxed, mostly from a learned potential's proposal. Each element's binding energies are tied to one measured line, so the functionals' agreement on their size shows little, and it's their changes between members that test them. The runs have a frozen core, and on our test molecules r²SCAN's 2p shifts of Al, Si, P and S were on average 6 to 7% larger than all-electron PySCF's, by up to 0.6 eV, and some metals' were off by as large a share or more. A small shift whose initial- and final-state parts nearly cancel can be off by a larger one. A member with unlike atoms of an element gives the sort that its note names. Unless the quantity names an element, that atom can be of another element from one member to the next, as the one that binds comes first. Outside metals each face has its own zero, its vacuum level, so a change of binding energy between faces includes that of their potentials, and spectra wouldn't show it as it stands. Members can differ in their site and coverage, and their own records have the known errors."], "members": [{"member": "bare wurtzite ZnO(10-10)", "note": "2p3/2 of surface Zn bonded to 3 O, and to O of the species; the mean of 1 at -0.02 and 1 at 0.58 in r²SCAN", "r²SCAN": 0.28, "HSE06": 0.29, "PBEsol": 0.3}, {"member": "hydroxylated wurtzite ZnO(10-10), with 3.0 terminal OH, 3.0 bridging OH and 3.0 H₂O per nm²", "note": "2p3/2 of surface Zn bonded to 4 O, and to O of the species", "r²SCAN": 0.43, "HSE06": 0.44, "PBEsol": 0.38}], "agreement": {"margin": 0.1, "all methods": {"on_each_member's_sign": {"agree": 2, "disagree": 0}, "on_each_pair's_order": {"agree": 0, "disagree": 0, "too_close_to_tell": 1}}, "HSE06 against r²SCAN": {"on_each_member's_sign": {"agree": 2, "disagree": 0}, "on_each_pair's_order": {"agree": 1, "disagree": 0}, "mean_difference": 0.01, "mean_absolute_difference_as_percent_of_the_mean_size": 2.8, "mean_absolute_difference_in_changes_between_members_as_percent_of_their_mean_size": 0.0}, "PBEsol against r²SCAN": {"on_each_member's_sign": {"agree": 2, "disagree": 0}, "on_each_pair's_order": {"agree": 0, "disagree": 0, "too_close_to_tell": 1}, "mean_difference": -0.015, "mean_absolute_difference_as_percent_of_the_mean_size": 9.9, "mean_absolute_difference_in_changes_between_members_as_percent_of_their_mean_size": 46.7}}}]}